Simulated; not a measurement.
{"subject": "a clean grain boundary", "material": "Cu (fcc)", "boundary": "Σ59 (553)[1-10] symmetric tilt boundary", "method": "Plane-wave PAW DFT in our DFT code, at 0 K, without vibrations or spin–orbit coupling. The cell is a periodic bicrystal of 50 atoms, with two equivalent boundaries about 12 Å apart. r²SCAN relaxed its atoms (to 0.01 eV/Å, from a shaken start in place of the program's test for saddles) and its third vector, with the other two held at r²SCAN's bulk lattice. The boundary's energy is the bicrystal's excess over the perfect crystal, on the same k-points in the plane. The work of separation is the energy to part one boundary into two faces in the same repeat, so it has no plastic work and no larger reconstruction. The faces are as the cut leaves them, and may keep part of the boundary. r²SCAN relaxed the faces on a coarser mesh, and their energy is on the bicrystal's. The values in PBEsol and RPBE are single points on r²SCAN's structures, scaled evenly to each method's own bulk volume. The bicrystal's mesh has 144 k-points, a Gaussian smearing of 0.15 eV is extrapolated to none, and the smooth cutoff's middle is 450 eV in r²SCAN, 450 eV in PBEsol and 450 eV in RPBE. The search for lower electronic states was on for these energies.", "search": "Potentials only proposed the structures. 1,036 trials, many with annealing, varied the grains' slide and the boundary's number of atoms, in repeats of up to 2 coincidence cells. Most ran on the learned potential NEP89, and the learned potential PET-MAD ranked the best. The first two searches, which were independent, ended on the same energy. r²SCAN relaxed 5 candidates, and this is the lowest that ended soundly, or the simplest within 0.003 J/m² plus 0.7% of it. The cut is the weakest that the potential found among 47 flat and wavy ones.", "lab_check": "This sort missed its lab check, of clean boundaries in metals. The median of three of our higher-energy boundaries stood for a polycrystal. The energies were measured hot, and ours are at 0 K. Works of separation are unchecked.", "our_tests": "These are of samples from all our crystals. Of 62 boundaries searched again, about three times as long and from other seeds, 4 fell by 3 to 5% in energy and no other by over 1%. In 30, grains 1.7 times as thick changed the energy by 1.3% on average (at most 6.5%), and the excess volume by 0.03 Å (10% of its mean). Relaxing 13 again, with no symmetry and the program's own tolerances and test for saddles, left 12 within 0.5%, while one grain of the other transformed. On six, VASP's r²SCAN was within 3% of our DFT code's in the work of separation, and in the energy within 4%, or 0.003 J/m² for a twin of 0.02.", "geometry": {"relation": "The upper grain is the lower one turned by 180° about the boundary's normal.", "disorientation_deg": 46.0, "lower_grain's_directions": {"x": "[1-10]", "y": "[3 3 -10]"}, "r²SCAN_lattice_constants_A": [3.576, 3.576, 3.576], "in_series": ["symmetric tilt about [1-10], at 134.0° (the tilt angle, which is 0° on (001))"]}, "boundary_energy_J_m2": {"r²SCAN": 0.872, "PBEsol": 0.919, "RPBE": 0.71}, "work_of_separation_J_m2": {"r²SCAN": 2.6, "PBEsol": 2.72, "RPBE": 1.78}, "agreement": "The methods agree on the sign of the boundary's energy, and span 24% of r²SCAN's value. The methods agree on the sign of the work of separation, and span 36% of r²SCAN's value.", "r²SCAN_form": {"about": "A bond joins atoms within 3.05 Å. An atom is disturbed if its nearest shells, of twelve or more atoms, lie, as a root mean square, over a tenth of the shortest bond from their places in either grain. A hole's radius is the distance from its middle to the nearest nucleus. Counts are for one boundary.", "excess_volume_A3_per_A2": 0.25, "repeat_in_coincidence_cells": 1, "repeat's_area_A2": 24.6, "the_boundary's_plane_is": "no mirror or glide plane", "disturbed_atoms_per_nm2": 40.7, "net_bonds_missing_per_nm2": 20.4, "bonds_cut_in_separation_per_nm2": 40.7, "shortest_distances_A": {"bicrystal": {"Cu–Cu": 2.35}, "bulk": {"Cu–Cu": 2.53}}, "roomiest_hole's_radius_A": {"bicrystal": 2.05, "bulk": 1.79}}, "r²SCAN_sites": {"about": "The 11 most disturbed of the boundary's unlike sites, and then the bulk's.", "columns": ["element", "height_over_the_boundary_A", "in_each_repeat", "bonds", "shortest_bond_A", "mean_bond_A", "voronoi_volume_A3", "bader_charge_e"], "rows": [["Cu", -0.72, 1, 10, 2.35, 2.44, 11.2, -0.05], ["Cu", 1.44, 1, 11, 2.5, 2.58, 12.9, 0.03], ["Cu", -1.68, 1, 12, 2.51, 2.58, 12.3, 0.01], ["Cu", 1.29, 1, 12, 2.42, 2.53, 11.3, -0.02], ["Cu", 0.41, 1, 10, 2.36, 2.48, 11.9, -0.04], ["Cu", 0.81, 1, 11, 2.35, 2.55, 12.4, 0.04], ["Cu", -1.31, 1, 10, 2.36, 2.51, 12.5, 0.01], ["Cu", -2.4, 1, 11, 2.42, 2.51, 11.8, -0.01], ["Cu", 2.17, 1, 11, 2.46, 2.51, 11.8, -0.02], ["Cu", -0.77, 1, 12, 2.49, 2.57, 12.1, 0.0], ["Cu", -2.83, 1, 12, 2.35, 2.54, 11.5, 0.01], ["Cu", "bulk", null, 12, 2.53, 2.53, 11.4, 0.0]]}, "r²SCAN_other_forms": [{"repeat_in_coincidence_cells": 1, "boundary_energy_J_m2": 0.946, "excess_volume_A3_per_A2": 0.31}], "r²SCAN_structure": {"about": "The relaxed bicrystal, in Cartesian Å. One boundary lies at z = 11.89, and the other at about 0.", "cell": [[2.528, 0.0, 0.0], [1.264, 9.71, 0.0], [0.0, 0.0, 23.773]], "atoms": ["Cu 2.53 6.34 0.41", "Cu 1.26 8.42 0.81", "Cu 1.26 0.96 1.29", "Cu 2.53 3.16 1.44", "Cu 1.26 5.19 2.17", "Cu 2.53 7.33 2.69", "Cu 1.26 9.50 3.10", "Cu 1.26 2.00 3.48", "Cu 2.53 4.08 3.99", "Cu 1.26 6.19 4.53", "Cu 2.53 8.35 4.96", "Cu 2.53 0.82 5.36", "Cu 1.26 2.95 5.85", "Cu 2.53 5.04 6.39", "Cu 1.26 7.19 6.80", "Cu 2.53 9.37 7.22", "Cu 2.53 1.82 7.69", "Cu 1.26 3.90 8.29", "Cu 2.53 6.05 8.70", "Cu 1.26 8.17 9.05", "Cu 1.26 0.70 9.49", "Cu 2.53 2.75 10.21", "Cu 1.26 4.99 10.57", "Cu 2.53 7.06 11.12", "Cu 1.26 9.21 11.17", "Cu 1.26 3.37 12.29", "Cu 2.53 1.29 12.70", "Cu 2.53 8.75 13.18", "Cu 1.26 6.55 13.33", "Cu 2.53 4.52 14.06", "Cu 1.26 2.38 14.57", "Cu 2.53 0.21 14.99", "Cu 2.53 7.71 15.37", "Cu 1.26 5.63 15.88", "Cu 2.53 3.52 16.41", "Cu 1.26 1.36 16.84", "Cu 1.26 8.89 17.25", "Cu 2.53 6.76 17.74", "Cu 1.26 4.67 18.28", "Cu 2.53 2.52 18.69", "Cu 1.26 0.34 19.11", "Cu 1.26 7.89 19.58", "Cu 2.53 5.81 20.17", "Cu 1.26 3.66 20.58", "Cu 2.53 1.54 20.94", "Cu 2.53 9.01 21.38", "Cu 1.26 6.96 22.09", "Cu 2.53 4.72 22.46", "Cu 1.26 2.65 23.00", "Cu 2.53 0.50 23.06"]}, "run_times": ["search for the boundary's low forms, on the learned potential NEP89 (in LAMMPS) and the learned potential PET-MAD, 2 runs: 362 to 477 s each on 16 vCPUs (AMD EPYC).", "r²SCAN relaxation of the bulk, in our DFT code (1 atoms): 13 s on 16 vCPUs (AMD EPYC).", "r²SCAN relaxation of one form of the boundary, with single points of it and of the perfect crystal, in our DFT code, 5 runs (50 to 52 atoms): 106 to 179 s each on 16 vCPUs (AMD EPYC).", "r²SCAN single points of the bicrystal and the perfect crystal, in our DFT code, 2 runs (50 atoms): 491 to 530 s each on 16 vCPUs (AMD EPYC).", "search for the weakest cut, on the learned potential PET-MAD (50 atoms): 44 s on 16 vCPUs (AMD EPYC).", "r²SCAN relaxation and single point of the cleaved cell, in our DFT code (50 atoms): 556 s on 16 vCPUs (AMD EPYC).", "PBEsol relaxation of the bulk, in our DFT code (1 atoms): 12 s on 16 vCPUs (AMD EPYC).", "PBEsol single points of the bicrystal and the perfect crystal, in our DFT code (50 atoms): 233 s on 16 vCPUs (AMD EPYC).", "PBEsol single point of the cleaved cell, in our DFT code (50 atoms): 225 s on 16 vCPUs (AMD EPYC).", "RPBE relaxation of the bulk, in our DFT code (1 atoms): 13 s on 16 vCPUs (AMD EPYC).", "RPBE single points of the bicrystal and the perfect crystal, in our DFT code (50 atoms): 199 s on 16 vCPUs (AMD EPYC).", "RPBE single point of the cleaved cell, in our DFT code (50 atoms): 180 s on 16 vCPUs (AMD EPYC)."]}